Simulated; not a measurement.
{"formula": "Li2CrV(PO4)2(OH)2", "space_group": "P-1", "property": "refractive index and optical absorption", "method": {"name": "r²SCAN+U by independent particles, moved to HSE06's gap, without excitons, local fields, phonons or spin–orbit coupling", "program": "dft", "known_error": "We have no test on magnets, and in our tests on 54 other crystals with direct gaps over 1.2 eV, it missed the refractive index measured below the gap by 3% on average."}, "notes": ["In a magnet one shift for all transitions is crude, and those within an ion's own shell, which colour many such crystals, are missing.", "The onsets share the error of HSE06's gap. In our tests on 44 magnetic insulators of 3d metals, HSE06 missed the measured gap, mostly an edge of absorption, by 0.7 eV on average, and was usually too wide.", "Coordinates of k are in the reciprocal axes of the conventional cell.", "The remaining notes are on the crystal's structure and ground state.", "In our tests on oxides, the gap in r²SCAN with a U missed measured ones by 0.5 eV on average, and was about as often too wide as too narrow.", "r²SCAN+U can choose the wrong magnetic order, or give one to a crystal that really has none."], "caution": "Some of these results are doubtful; see the notes after them.", "structure": {"cell": {"a": 5.113, "b": 5.315, "c": 7.248, "alpha": 106.4, "beta": 109.02, "gamma": 97.6}, "sites": [["Li", "2i", 0.2557, 0.6064, 0.6761], ["Cr", "1a", 0, 0, 0], ["V", "1b", 0, 0, 0.5], ["H", "2i", 0.3576, 0.0656, 0.8478], ["P", "2i", 0.321, 0.6351, 0.2672], ["O", "2i", 0.1115, 0.6574, 0.3819], ["O", "2i", 0.1606, 0.9555, 0.7792], ["O", "2i", 0.2637, 0.7869, 0.113], ["O", "2i", 0.3085, 0.3363, 0.1617], ["O", "2i", 0.3717, 0.2503, 0.571]], "relaxed_in": "r²SCAN+U (U = 1 eV on Cr and 1 eV on V)", "starting_structure": "a calculated one from the Materials Project"}, "values": {"refractive_index_at_long_wavelengths": 1.74, "electronic_permittivity": 3.03, "refractive_index_at_589_nm": 1.76, "refractive_index_at_589_nm_by_polarisation": {"at 25° from b": 1.75, "along c": 1.77, "at 38° from a": 1.77}, "birefringence_at_long_wavelengths": 0.021, "birefringence_at_589_nm": 0.022, "abbe_number": 41, "onset_of_direct_absorption_at_1_per_μm_eV": 3.49, "onset_above_band_gap_eV": 0.14, "onset_of_direct_absorption_at_10_per_μm_eV": 4.77, "direct_absorption_at_589_nm_per_μm": 0, "efficiency_of_an_ideal_solar_cell_0.5_μm_thick_by_direct_absorption_percent": 0.8}, "ground_state": {"method": "r²SCAN+U", "program": "dft", "energy_above_hull_meV_per_atom": 2, "magnetic_order": "ferromagnetic", "kind_of_order_is_decided_in_this_method": false}, "notes_on_the_results": {"notes": ["Every transition is moved up by 1.68 eV, which makes the least direct gap 3.40 eV, as in HSE06. The band gap in HSE06 is 3.34 eV, and without phonons nothing is absorbed between the two.", "The transition across r²SCAN+U's least direct gap, at the zone-boundary point k = (0, 0.5, −0.5), is forbidden or nearly so: its Kane energy 2|p|²/m is under 0.01 eV. No transition at that point up to 3.0 eV higher has a mean Kane energy of 1 eV.", "Some polarisation reaches 1 per μm at 3.45 eV, but from 3.71 to 4.32 eV none does, and only at 4.59 eV do they all. The first polarisation lies at 18° from c and the last at 45° from b, 51° apart. In between, the strongest absorption falls back to 0.00 per μm, at 3.88 eV.", "Up to 10 eV, the mean ε₂, smoothed by 0.1 eV, has peaks of 0.81 at 4.9 eV, 0.54 at 5.8 eV and 2.4 at 8.4 eV.", "A weaker band lies below the main absorption, and the onset at 1 per μm may be either's.", "The remaining notes are on the crystal's structure and ground state.", "The magnetic order is undecided, since the lowest states are too close to rank with confidence."]}, "run_times": {"this_property": ["HSE06 single point with band energies (18 atoms, 45 k-points, bands at 9 k-points, spin-polarised): 87 s on 16 vCPUs (Intel Xeon).", "r²SCAN+U single point with independent-particle optics (18 atoms, 270 k-points, 109 bands, k·p interpolation between the k-points, spin-polarised): 2.1 min on 16 vCPUs (Intel Xeon).", "r²SCAN+U single point with independent-particle optics (18 atoms, 270 k-points, 1 k-point for the optics, 34 empty bands, spin-polarised): 2.6 min on 16 vCPUs (Intel Xeon).", "Together these used 98 vCPU-minutes."]}}